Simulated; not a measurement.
{"formula": "CaMnTeO6", "space_group": "P312", "property": "electronic permittivity and Born charges", "method": {"name": "HSE06 perturbation theory, with the ions held, on the structure from r²SCAN+U (U = 1.7 eV on Mn), in its magnetic order and averaged over that order's domains", "program": "dft", "known_error": "In our tests of HSE06 on 15 magnetic insulators, beside four in which it gave no value or didn't finish, the electronic permittivity was typically 6% from the measured one, and no crystal's mean error was much over 10%, except in two compounds of Eu, whose values were 20 and 51% too high."}, "notes": ["The indices and the reflectance, at normal incidence, hold well below the gap and above the vibrations, and the polarisability is by Clausius and Mossotti's relation. A single permittivity is a mean over directions, and the single index and the reflectance follow from the mean electronic permittivity. The principal indices are listed lowest first, and the birefringence is their spread.", "Tensors have x along a and y in the plane of a and b, and a Born tensor is that of the atom at its site's listed position, with a row for each direction of the field.", "The structure's stability wasn't tested in HSE06.", "The values leave out spin–orbit coupling.", "The remaining notes are on the crystal's structure and ground state.", "In our tests on oxides, the gap in r²SCAN with a U missed measured ones by 0.5 eV on average, and was about as often too wide as too narrow.", "r²SCAN+U can choose the wrong magnetic order, or give one to a crystal that really has none."], "structure": {"cell": {"a": 5.051, "c": 5.057}, "sites": [["Ca", "1a", 0, 0, 0], ["Mn", "1d", "1/3", "2/3", 0.5], ["Te", "1f", "2/3", "1/3", 0.5], ["O", "6l", 0.0031, 0.3732, 0.7099]], "relaxed_in": "r²SCAN+U (U = 1.7 eV on Mn)", "starting_structure": "a calculated one, made by putting other elements into a structure from the Materials Project or the Crystallography Open Database and relaxing it with the learned potential PET-OMat"}, "values": {"electronic_permittivity": 3.98, "refractive_index": 2.0, "principal_refractive_indices": [1.745, 2.11, 2.11], "birefringence": 0.365, "reflectance_below_the_gap": 0.11, "electronic_polarisability_Å3_per_formula_unit": 13.3, "electronic_permittivity_tensor": [[4.45, 0, 0], [0, 4.45, 0], [0, 0, 3.05]], "born_charges_e": [{"site": "Ca", "mean": 2.73, "tensor": [[2.46, 0, 0], [0, 2.46, 0], [0, 0, 3.26]]}, {"site": "Mn", "mean": 3.74, "tensor": [[4.54, 0, 0], [0, 4.54, 0], [0, 0, 2.12]]}, {"site": "Te", "mean": 4.97, "tensor": [[6.17, 0, 0], [0, 6.17, 0], [0, 0, 2.57]]}, {"site": "O", "mean": -1.91, "tensor": [[-2.25, -0.62, 0.08], [-0.87, -2.14, 0.54], [-0.08, 0.51, -1.32]]}]}, "ground_state": {"method": "r²SCAN+U", "program": "dft", "energy_above_hull_meV_per_atom": 0, "magnetic_order": "antiferromagnetic"}, "run_times": {"this_property": ["HSE06 single point (36 atoms, 9 k-points, spin-polarised): 49 s on 16 vCPUs (AMD EPYC).", "HSE06 DFPT permittivity and Born charges with their ground state (36 atoms, 9 k-points, further k-points of its own for the field's response, spin-polarised): 5.8 min on 32 vCPUs (AMD EPYC).", "Together these used 3.3 vCPU-hours."]}}